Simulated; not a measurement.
{"formula": "BiSbTeSe2", "space_group": "R3m", "property": "the electronic and static permittivities, Born charges and optical vibrations at Γ", "method": {"name": "the dielectric response, starting from the crystal as relaxed in revPBE+D3", "program": "our DFT code", "run_in": "revPBE+D3", "as_run": ["Our DFT code calculated the response to a field and the vibrations at Γ by perturbation theory in revPBE+D3, for the relaxed crystal. The k-mesh may be coarse for the vibrations. It wasn't refined further, since a small error in their forces would change the static permittivity by under 4%."], "by_quantity": ["birefringence: revPBE+D3, of the electrons alone, at long wavelengths; in size", "refractive index: revPBE+D3, of the electrons alone, at long wavelengths"], "in_general": "Perturbation theory gives the electronic permittivity and, except in most magnets, the Born charges. Where it can't take the ground state's functional, another stands in. Harmonic vibrations give the ions' part. Against measurements, r²SCAN's electronic permittivity was typically 5% off (HSE06's 2%), at worst 31% high or 66% low, and the top frequency 3%. Across 120 crystals, r²SCAN's static permittivity was typically 4% off below 20, and 21% above. Our DFT code gives the electrons' response and force constants. A repeat uses VASP. Our own scripts take slopes where runs give only forces or Berry phases, impose symmetry and sum rules, find the modes, and apply Gonze and Lee's formulas.", "caveats": ["The real crystal has Bi and Sb mixed on one site, and Te and Se on another. This is an ordered model of it, with one element in each plane."]}, "notes": ["Our DFT code calculated the response to a field and the vibrations at Γ by perturbation theory in revPBE+D3, for the relaxed crystal. The k-mesh may be coarse for the vibrations. It wasn't refined further, since a small error in their forces would change the static permittivity by under 4%."], "caution": "Some of these results are doubtful; see the notes after them.", "structure": {"cell": {"a": 4.138, "c": 28.536}, "sites": [["Bi", "3a", 0, 0, 0], ["Sb", "3a", 0, 0, 0.2044], ["Te", "3a", 0, 0, 0.8101], ["Se", "3a", 0, 0, 0.389], ["Se", "3a", 0, 0, 0.6017]], "relaxed_in": "revPBE+D3", "starting_structure": "a calculated one, made by putting other elements into a structure from the Materials Project or the Crystallography Open Database and relaxing it with the learned potential PET-OMat"}, "values": {"electronic_permittivity": 33.83, "static_permittivity": 82.0, "refractive_index": 5.816, "birefringence": 0.783, "lowest_optical_vibration_at_Γ_in_cm⁻¹": 48, "highest_vibration_at_Γ_without_the_longitudinal_shift_in_cm⁻¹": 188, "highest_vibration_at_Γ_with_the_longitudinal_shift_in_cm⁻¹": 190}, "notes_on_the_results": {"notes": ["Electronic permittivity ε∞, with the ions held: 36.79 in the plane of a and b and 27.90 along c, with a mean of 33.83. Well below the gap and above the vibrations, the mean gives a refractive index of 5.816, and the birefringence is 0.783, with the lower index for a field along c. In revPBE+D3, whose gaps are usually too narrow, the least direct gap is only 0.31 eV, and spin–orbit coupling is left out, so the index and the figures that follow from it may be far off.", "Born charges in e, as means over directions: Bi +6.64 (principal values +4.24, +7.85 and +7.85), Sb +5.48 (principal values +3.48, +6.48 and +6.48), Te −1.95 (principal values −2.84, −2.84 and −0.15), Se1 −4.34 (principal values −5.30, −5.30 and −2.42), Se2 −5.83 (principal values −6.18, −6.18 and −5.14). For a shift and a field along c they are +4.24, +3.48, −0.15, −2.42 and −5.14.", "Static permittivity, with the ions free and the cell held: 104 in the plane of a and b and 38.5 along c, with a mean of 82.0. Of the 48.1 that the ions add to the mean, 44.6 comes from the vibration at 90 cm⁻¹ (kinetic energy 56% Se, 22% Sb and 19% Bi). The lowest vibration that adds 0.1 or more is at 76 cm⁻¹ (34% Te, 27% Bi, 23% Sb and 16% Se), and adds 0.49. The polar vibrations' mean frequency, weighted by what each adds and taken over inverse squares, is 91 cm⁻¹.", "Optical vibrations at Γ, without the longitudinal shift, in cm⁻¹: 48* (×2), 76*, 90* (×2), 127* (×2), 137* (×2), 141*, 161*, 188*. Those marked * are infrared-active. The lowest one's kinetic energy is 41% Bi, 29% Sb and 24% Te, and the highest one's 50% Sb, 33% Te and 13% Se. With the field that a long polar wave brings, the highest frequency in any direction is 190 cm⁻¹, and that vibration's kinetic energy is 56% Sb, 32% Te and 11% Se."], "on_the_method": {"caveats": ["In revPBE+D3, whose gaps are usually too narrow, the least direct gap is only 0.31 eV, and spin–orbit coupling is left out, so the index and the figures that follow from it may be far off."]}}, "run_times": {"this_calculation": ["Our DFT code, revPBE+D3 DFPT Γ-point phonons, permittivity and Born charges with their ground state (5 atoms, 338 k-points, 3,136-point k-mesh for the density and further k-points of its own for the field's response): 1.7 min on 16 vCPUs (AMD EPYC)."]}}